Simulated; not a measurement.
{"formula": "ErBi", "space_group": "Fm-3m", "property": "Seebeck coefficient against doping and temperature", "of": {"carriers": "holes"}, "method": {"name": "Boltzmann equation at a constant relaxation time, on r²SCAN's bands with spin–orbit coupling and without rVV10", "program": "VASP 6.6.1 and BoltzTraP2 26.3.1", "known_error": "In our tests on six undoped semimetals at 300 K, it had the wrong sign in four, and missed the measured coefficients by 9 to 177 μV/K. In later tests with our DFT code on ScAs and WSi₂, whose bands overlap by over 1 eV, it had the right signs, and missed their small coefficients by up to 7 μV/K. Our only test on a doped crystal whose bands overlap by over 0.1 eV in r²SCAN was Cu₃SbSe₄, which is really a semiconductor, and there it missed measured coefficients by up to 340 μV/K."}, "notes": ["The bands are VASP's, with its own PAW files, since our DFT code can't give spin–orbit coupling with the PAW files that we made to hold 4f in the core. So their gap without the coupling can differ from the ground state's.", "Each mass is that of one parabolic band with as many holes and the same conductivity or Seebeck coefficient. Those are of the holes alone, and count the undoped crystal's own among them.", "While one sign of carrier conducts, the coefficient depends on how the relaxation time changes with energy, and not on its length. The second set of values has scattering in proportion to the density of states, which in doped crystals missed measurements by more, nearly always falling short, and sometimes had the wrong sign. Among undoped semimetals it had the measured sign in CoSi, NbP, NbAs, TaAs and ScAs, but on r²SCAN's bands not in Fe₂VAl.", "Doping only moves the Fermi level in the static crystal's bands, which is crude at 10²¹ per cm³. Phonon drag and polarons are left out, and whether the crystal can be so doped or so heated isn't calculated.", "The remaining notes are on the crystal's structure and ground state.", "Er is calculated as trivalent, with its 4f electrons held in the core, so their moment and levels are left out. Its PAW file is pslibrary's, regenerated with an added f projector that was set by agreement with VASP.", "The ground state's values with spin–orbit coupling are our DFT code's without it, plus the changes that VASP finds in r²SCAN, since our DFT code can't add it with our PAW files that hold 4f electrons in the core."], "caution": "Some of these results are doubtful; see the notes after them.", "structure": {"cell": {"a": 6.218}, "sites": [["Er", "4a", 0, 0, 0], ["Bi", "4b", 0.5, 0.5, 0.5]], "relaxed_in": "r²SCAN+rVV10", "starting_structure": "a measured one from the Crystallography Open Database"}, "values": {"net_doping_per_cm3": [1e+18, 1e+19, 1e+20, 1e+21], "seebeck_coefficient_microvolt_per_K": {"300 K": [-6, -6, -6, -1], "600 K": [-12, -12, -12, -1], "900 K": [-18, -17, -16, 0]}, "seebeck_coefficient_with_scattering_by_density_of_states_microvolt_per_K": {"300 K": [1, 1, 1, 1], "600 K": [1, 1, 1, 1], "900 K": [2, 2, 2, 1]}, "conductivity_over_relaxation_time_1e18_per_ohm_m_s": {"300 K": [140, 140, 130, 120], "600 K": [140, 140, 140, 120], "900 K": [140, 140, 140, 120]}, "undoped_seebeck_coefficient_microvolt_per_K": {"300 K": -6, "600 K": -12, "900 K": -18}, "undoped_seebeck_coefficient_with_scattering_by_density_of_states_microvolt_per_K": {"300 K": 1, "600 K": 1, "900 K": 2}, "undoped_conductivity_over_relaxation_time_1e18_per_ohm_m_s": {"300 K": 140, "600 K": 140, "900 K": 140}, "undoped_carriers_of_each_sign_per_cm3": {"300 K": 6.4e+20, "600 K": 6.5e+20, "900 K": 6.8e+20}, "fermi_level_below_the_valence_band_top_eV": {"300 K": [1.02, 1.02, 1.04, 1.26], "600 K": [1.02, 1.02, 1.04, 1.26], "900 K": [1.02, 1.03, 1.04, 1.26]}, "conductivity_mass_in_electron_masses": {"300 K": [0.27, 0.27, 0.28, 0.34], "600 K": [0.27, 0.27, 0.28, 0.34], "900 K": [0.28, 0.28, 0.29, 0.35]}, "seebeck_mass_in_electron_masses": {"300 K": [0.29, 0.29, 0.3, 0.37], "600 K": [0.29, 0.29, 0.3, 0.38], "900 K": [0.3, 0.3, 0.31, 0.4]}, "overlap_of_these_bands_eV": 1.49}, "ground_state": {"method": "r²SCAN+rVV10", "program": "our DFT code", "energy_above_hull_meV_per_atom": 0, "magnetic_order_without_4f_moments": "none"}, "notes_on_the_results": {"notes": ["The undoped crystal's own electrons and holes change the coefficient by 10 μV/K or more up to 10²¹ per cm³ at 300 K, up to 10²¹ at 600 K and up to 10²¹ at 900 K, and the second set's often at heavier doping and lower temperature too. Those values, of which some even have their sign reversed, hang on the overlap, and on giving electrons and holes the same relaxation time. r²SCAN can close a real gap. In our DFT code and without spin–orbit coupling, HSE06 gives these bands no gap.", "The bands have an overlap of 1.49 eV, against an overlap of 1.03 eV without spin–orbit coupling. A narrow gap or an overlap can change much with the method, and these results with it. The 4f electrons of Er are held in the core. That leaves out their moments, which would scatter the carriers, and their levels, which may lie in the gap and trap them.", "Within 0.3 eV of their top, the valence bands have maxima at Γ (one valley, shared by 2 bands).", "BoltzTraP2 interpolated the bands from 624 k-points that symmetry leaves distinct, and misses further points in and around the overlap by about 1 meV.", "If the real crystal has a gap, even HSE06 may leave it too narrow or closed, since the structure was relaxed without one, which can move the bonds that set it.", "The undoped values hang on the overlap, and the coefficient above all on the assumption that electrons and holes have the same relaxation time. At 300, 600 and 900 K the two sets disagree even in its sign, so the bands alone don't settle it.", "No doping that was calculated gives the coefficient the carriers' own sign, so they have no power factor."]}, "run_times": {"this_property": ["VASP, r²SCAN single point, 2 runs (2 atoms): 14 s (5×5×5 k-mesh, light settings) and 32 s (12×12×12 k-mesh) on 4 vCPUs (AMD EPYC).", "VASP, r²SCAN single point with band energies (2 atoms, 9×9×9 k-mesh, bands at 72 k-points): 50 s on 4 vCPUs (AMD EPYC).", "VASP, r²SCAN+SOC single point with band energies, 4 runs (2 atoms, 1,024 k-points): from 4.8 min (bands at 35 k-points) to 18 min (bands at 241 k-points) on 4 vCPUs (AMD EPYC), summing to 55 min.", "BoltzTraP2, band interpolation and Boltzmann transport (2 atoms, 8 bands, 624 irreducible k-points): 45 s on 4 vCPUs (AMD EPYC).", "BoltzTraP2, band interpolation and search for valleys (2 atoms, 8 bands, 624 irreducible k-points): 43 s on 4 vCPUs (AMD EPYC).", "Together these used 3.9 vCPU-hours."]}}